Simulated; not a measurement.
{"formula": "Ta4BTe8", "space_group": "Pbam", "property": "orbital make-up of the electronic states", "method": {"name": "r²SCAN+rVV10, with Löwdin's projections of the states", "program": "our DFT code", "known_error": "In our tests on 61 crystals, our DFT code and VASP agreed within 0.05 eV on a centre and 1 point on a share nine times in ten, but another choice of orbitals often changes a share by 10 to 60% of itself, and typically moves a centre by 0.1 eV, or by 0.3 for an early metal's d and 0.7 for a metal's p."}, "notes": ["Our DFT code projects the states on free atoms' orbitals, made orthogonal by Löwdin's method, and our own script averages over energy, so counts and shares are approximate.", "A shell's centre is the mean energy of the middle 80% of its filled states, over all its element's atoms, and its marks are the means around their 10% and 90% points. Its count includes its share of the bonds, so a formally empty shell has one too.", "Energies are from the Fermi level, and states are counted down to −17 eV. A shell may have gaps between its marks, so its centre is a mean and needn't be a level. Weight in a distant band can pull a mark far out, and the centre too.", "Densities of states are of both spins, and are converged to about 5%, except beside narrow peaks and in dips. Those at the Fermi level are averaged over about 0.1 eV, so beside a steep edge they take in its tail.", "The rest of the states lies in shells that aren't named, such as most elements' outer s, or in no orbital, as between the atoms. Most metals' empty p shells aren't projected on, so their neighbours' counts and shares take in part of that weight.", "These states are calculated without spin–orbit coupling, which would split Ta 5d and Te 5p."], "structure": {"cell": {"a": 11.26, "b": 16.856, "c": 3.601}, "sites": [["Ta", "4g", 0.1614, 0.0746, 0], ["Ta", "4h", 0.0752, 0.9289, 0.5], ["B", "2a", 0, 0, 0], ["Te", "4g", 0.1209, 0.6721, 0], ["Te", "4g", 0.2053, 0.8278, 0], ["Te", "4h", 0.0908, 0.1902, 0.5], ["Te", "4h", 0.1926, 0.4934, 0.5]], "relaxed_in": "r²SCAN+rVV10", "starting_structure": "a measured one from the Crystallography Open Database"}, "values": {"filled_shells": {"Ta 5d": {"electrons_per_atom": 4.0, "centre_eV": -2.93, "lower_mark_eV": null, "upper_mark_eV": -0.9}, "B 2p": {"electrons_per_atom": 2.7, "centre_eV": -3.55, "lower_mark_eV": -5.7, "upper_mark_eV": -2.1}, "Te 5s": {"electrons_per_atom": 1.8, "centre_eV": -11.47, "lower_mark_eV": -13.0, "upper_mark_eV": -7.0}, "Te 5p": {"electrons_per_atom": 4.1, "centre_eV": -3.14, "lower_mark_eV": -5.7, "upper_mark_eV": -1.2}}, "states_at_the_fermi_level_per_eV_per_atom": 0.25, "mean_states_per_eV_per_atom_in_ranges_from_the_fermi_level": {"−1.5 to 0 eV": 0.48, "−0.3 to 0 eV": 0.21, "0 to 0.3 eV": 0.3, "0 to 1.5 eV": 0.37}, "shares_at_the_fermi_level_percent": {"Ta 5d": 56, "Te 5p": 38, "Te 5s": 2, "B 2p": 1, "the rest": 3}, "states_at_the_fermi_level_per_eV_per_atom_of_its_element": {"Ta 5d": 0.45, "B 2p": 0.017, "Te 5s": 0.008, "Te 5p": 0.15}}, "ground_state": {"method": "r²SCAN+rVV10", "program": "our DFT code", "energy_above_hull_meV_per_atom": 0, "magnetic_order": "none"}, "notes_on_the_results": {"notes": ["Part of Ta 5d lies far down, among the s bands, which pull its lower mark down to −7.3 eV, so that isn't given as a value.", "Within 1.5 eV of the Fermi level the density of states, per eV and atom and averaged over about 0.1 eV, is highest (1.02) at the lower end of that range. Within 1.5 eV of the Fermi level it is lowest (0.090) at +0.60 eV."]}, "run_times": {"this_property": ["Our DFT code, r²SCAN+rVV10 single point with density of states (26 atoms, 120 k-points, 432-point k-mesh for the density of states): 2.8 min on 16 vCPUs (AMD EPYC)."]}}